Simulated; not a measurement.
{"formula": "BaCrO4", "space_group": "Cmcm", "property": "effective masses", "method": {"name": "r²SCAN without spin–orbit coupling or phonons, as the bare bands' conductivity masses, averaged over each edge's carriers at 300 K", "program": "The DFT code and BoltzTraP2 26.3.1", "known_error": "We have no test on bands as narrow as its holes', whose masses depend strongly on the functional, and whose real carriers often hop as small polarons, while in our tests the electrons' masses of 12 semiconductors were 8% off HSE06's."}, "notes": ["A carrier's mass is the harmonic mean over directions.", "The distance to the next band is the least at one k-point, among the states within 0.1 eV of the edge.", "Coordinates of k are in the reciprocal axes of the conventional cell.", "The remaining notes are on the crystal's structure and ground state.", "In a chromate or an alkali metal's vanadate, the gap in r²SCAN can be too wide, as four were by 15 to 23% in our tests."], "caution": "The crystal's structure or ground state is in some doubt; see the notes after the results.", "structure": {"cell": {"a": 7.793, "b": 6.918, "c": 7.981}, "sites": [["Ba", "4c", 0, 0.1512, 0.25], ["Cr", "4c", 0, 0.6529, 0.25], ["O", "8f", 0, 0.2047, 0.5855], ["O", "8g", 0.1688, 0.5114, 0.25]], "relaxed_in": "r²SCAN", "starting_structure": "a calculated one from the Alexandria database"}, "values": {"electron_mass_mₑ": 1.7, "electron_masses_by_direction_mₑ": {"along c": 1.6, "along a": 1.7, "along b": 1.8}, "electron_density_of_states_mass_mₑ": 1.6, "effective_density_of_conduction_states_at_300_K_per_cm3": 5.2e+19, "conduction_bottom_at": "zone-boundary point k = (1, 0, 0)", "distance_to_the_next_conduction_band_eV": 0.29, "hole_mass_mₑ": 5.4, "hole_masses_by_direction_mₑ": {"along a": 4.2, "along b": 5.5, "along c": 7.6}, "hole_density_of_states_mass_mₑ": 8.9, "effective_density_of_valence_states_at_300_K_per_cm3": 6.6e+20, "valence_top_at": "zone-boundary point k = (1, 0, 0)", "distance_to_the_next_valence_band_eV": 0.0}, "ground_state": {"method": "r²SCAN", "program": "dft", "energy_above_hull_meV_per_atom": 36, "magnetic_order": "none"}, "notes_on_the_results": {"notes": ["The remaining notes are on the crystal's structure and ground state.", "The crystal lies 36 meV per atom above another structure of this formula, one from the Materials Project in space group Pnma."]}, "run_times": {"this_property": ["r²SCAN single point with band energies, 2 runs (12 atoms, 48 k-points): 9 s (bands at 1 k-point) and 19 s (bands at 55 k-points) on 4 vCPUs.", "r²SCAN single point with band energies, 4 runs (12 atoms, 48 k-points): from 8 s to 13 s (both of those: bands at 320 k-points) on 16 vCPUs (AMD EPYC), summing to 42 s.", "BoltzTraP2, band interpolation and Boltzmann transport (12 atoms, 10 bands, 451 irreducible k-points): 7 s on 4 vCPUs (AMD EPYC).", "Together these used 14 vCPU-minutes."]}}